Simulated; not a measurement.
{"formula": "FeCo7", "space_group": "Fmmm", "property": "magnetocrystalline anisotropy and orbital moments", "method": {"name": "r²SCAN with spin–orbit coupling, in the projected form, by second variation, summed by tetrahedra, without the spins' canting", "program": "dft", "known_error": "On 20 ferromagnetic metals in our tests, given their measured structures and orders, it had the measured easy direction for 16 and the anisotropy constant within a factor of two for 10, but another order can reverse its sign. r²SCAN has no unique form for spins that can tilt. On 60 random magnets with small cells, in the DFT code but with smearing, older PAW data and coarser k-meshes, the spin–orbit part in its multicollinear form, which we trust less, differed from the projected form's by a median of 21%, and had the other sign for 6."}, "notes": ["The anisotropy field is 2K/M, the magnetic hardness is √(K/μ₀M²), and the bound on the energy product is for a coercivity as large as that field.", "The anisotropy is for 0 K, and includes the dipolar energy. We haven't tested the orbital moments against measurements.", "An element's sites are numbered as they come in the structure.", "The remaining notes are on the crystal's structure and ground state.", "r²SCAN puts the magnetic metals Cr, Fe and Co too low in energy beside many of their compounds, so one that has been made can seem unstable, most of all where that element is among its competing phases.", "r²SCAN can give a metal moments that are too large, or that the real one lacks, and can choose the wrong order."], "values": {"anisotropy_constant_MJ_per_m3": 0.14, "anisotropy_energy_meV_per_magnetic_atom": 0.0096, "easy_axis": "a", "hard_axis": "b", "direction_is_clear_of_the_k_point_error": true, "anisotropy_field_T": 0.17, "magnetic_hardness_parameter": 0.21, "bound_on_the_energy_product_kJ_per_m3": 258, "spin_magnetisation_T": 2.05, "orbital_moments_μB": {"spins along a": {"Fe": 0.056, "Co1": 0.079, "Co2": 0.075, "Co3": 0.077}, "spins along c": {"Fe": 0.057, "Co1": 0.076, "Co2": 0.076, "Co3": 0.076}}}, "structure": {"cell": {"a": 4.98, "b": 7.047, "c": 9.985}, "sites": [["Fe", "4a", 0, 0, 0], ["Co", "4b", 0, 0, 0.5], ["Co", "8i", 0, 0, 0.2525], ["Co", "16j", 0.25, 0.25, 0.1266]], "relaxed_in": "r²SCAN", "starting_structure": "a calculated one from the Alexandria database"}, "ground_state": {"method": "r²SCAN", "program": "dft", "energy_above_hull_meV_per_atom": 48, "magnetic_order": "ferromagnetic"}, "notes_on_the_results": {"notes": ["Spin–orbit coupling is added to the collinear state by second variation. In r²SCAN the spin moments within atomic spheres are Fe 2.91, Co1 1.93, Co2 1.92, Co3 1.91 μB. The magnetic atoms are taken to be those of Fe, Co1, Co2 and Co3.", "The easiest direction is a. Spins along c cost 0.0096 meV per magnetic atom more, and along b, the hardest, 0.0301. The barrier between the first two is K = 0.141 MJ/m³, to within about 0.034 from the k-points and how they are summed.", "In meV per magnetic atom, the energy along c less that along a is made of +0.0092 from spin–orbit coupling in second variation with smearing, +0.0001 from removing the smearing and +0.0003 from the dipolar fields between the atoms (without a sample's shape). Half the change in each element's spin–orbit energy is Fe −0.0003, Co +0.0092. That splits what two elements cause together equally between them, and would add up to the first part if second order were exact.", "Orbital moments are means over a site's atoms, projected on orthogonalised (Löwdin) atomic orbitals, in second variation, and positive where parallel to the atom's spin.", "The dipolar part is summed over the spin density of the run without spin–orbit coupling. It leaves out each atom's field on itself, taking an atom to be all the points that lie nearest to it.", "In its projected form, r²SCAN sees the spin density only along the direction that is being tested, so a tilt of the spins away from that direction has no exchange field. Symmetry lets the spins cant when they lie along some of these directions. The projected form leaves out the energy of that canting, which can exceed the whole anisotropy, and reverse its sign.", "The finest k-mesh has 4,032 points. The directions' energies are summed on it by tetrahedra, which have no smearing but converge more slowly with the k-mesh. The density, the spin and orbital moments and the elements' shares have a Gaussian smearing of 0.1 eV. The PAW data and the cutoff, of 561 eV, are the defaults of the DFT code."]}, "run_times": {"this_property": ["r²SCAN single point (8 atoms, 504 k-points, spin-polarised): 33 s on 4 vCPUs (Intel Xeon).", "NumPy and SciPy, dipolar sum over the spin density: 4 s on 4 vCPUs (Intel Xeon).", "r²SCAN single point with force-theorem magnetic anisotropy, continued from the converged state (8 atoms, 504 k-points, 4,032-point k-mesh for the non-self-consistent bands, spin-polarised): 4.7 min on 4 vCPUs (Intel Xeon).", "Together these used 21 vCPU-minutes."]}}